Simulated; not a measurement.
{"material": "amorphous SiO₂/largely crystalline HfO₂ with an oxide layer of 75% C and 25% Dy", "family": "dipole layers between amorphous silica and largely crystalline hafnia", "design": {"dopant": "Dy", "codopant": "C", "share": 75}, "added_cations_1e14_per_cm2": {"C": 5.44, "Dy": 1.81}, "method": "Learned potentials made this structure. NEP89 quenched the two films, and PET-MAD relaxed them, and then, with every mass set to 25 u, melted the middle of the stack at 5000 K, held it at 3200 K for 4.5 ps, cooled it to 1400 K in 9 ps and then to 100 K, and relaxed it. r²SCAN in our DFT code at 500 eV (PAW, Γ point, dipole correction) then relaxed it for up to 12 steps, towards 0.12 eV/Å. Atoms tagged 0 stayed where the potentials put them, and those tagged 2 moved as one body. The undoped stacks' and crystalline oxides' values were calculated beforehand in our DFT code, with the same PAW files. A threshold shift is the vacuum step of a blank, which is the same stack with a layer of HfO₂, less this stack's. The learned potential is poor for open 4f shells, so it melted Y in place of Dy, and only the DFT relaxation tells the two apart. There Dy is trivalent, with its 4f electrons held in the core, so their levels are left out of the gap. In trials with C alone, no chain of bonds joined the silica to the hafnia in 12 of 16 cells. The shift of such a cell is that of two separate faces with the oxide between them, and not of a bonded gate stack. About half of the carbon was free CO₂.", "check_against_measurements": "This method missed its check: for six elements, differences between mean shifts were 0.32 V off, where 0.25 was allowed and predicting no change gives 0.44. That supports a large change's direction, and not its size. The other quantities are unchecked. No measured shift was compared for C. Measured with Dy alone, in other stacks: about −0.25 V from a 1 nm cap, of which an unknown share reached the interface (Van Elshocht et al., Journal of Vacuum Science and Technology B 27, 209, 2009).", "limits": "There is no silicon channel, gate metal or fixed charge, and the layer was put at the interface by hand. The potentials have no explicit long-range electrostatics. PET-MAD's energies favour large dipoles more than r²SCAN's do, so it probably exaggerates differences between layers. The slab's free faces can set its gap. The melt's height is fixed by an assumed volume for each oxide, which the added thickness mostly repeats.", "note": "This is one small glass. Its step scatters from glass to glass by 0.6 to 1.2 V, depending on the layer, so only the mean of many is a prediction. A state's shares are as our DFT code divides it among the atoms, and another division would give other shares.", "caution": "Some of these results are doubtful; see the notes after them.", "zero_of_the_shifts": "The blank only adds HfO₂ to HfO₂, which should shift nothing, yet its vacuum step lies 0.26 ± 0.05 V from that of the stack with no layer, for an unknown cause. So the zero of these shifts is unsure by about that much, and those from the blank were mostly more negative than the measured ones.", "r2SCAN": {"vacuum_step_hafnia_less_silica_eV": -0.911, "slab_gap_eV": 3.996, "highest_filled_state_shares": {"Si": 0.0, "O": 0.94, "Hf": 0.06, "C": 0.0, "Dy": 0.0}, "lowest_empty_state_shares": {"Si": 0.0, "O": 0.39, "Hf": 0.58, "C": 0.03, "Dy": 0.0}, "threshold_shift_V": -0.783, "largest_force_left_eV_per_angstrom": 0.114, "dopants": {"C": {"effective_coordination_number": 2.45, "oxygen_bond_angstrom": 1.217, "share_of_its_oxygens_on_Si": 0.0, "share_of_its_oxygens_on_Hf": 0.47}, "Dy": {"effective_coordination_number": 4.72, "oxygen_bond_angstrom": 2.209, "share_of_its_oxygens_on_Si": 0.45, "share_of_its_oxygens_on_Hf": 0.36}}, "Si_O_Si_bridges": 46, "oxygens_on_one_Si": 4, "O_O_bonds": 0}, "structure_from_the_learned_potentials": {"cell_angstrom": [10.5, 10.5, 30.0], "elements": "Si O O O O O Si O O O O O Si Si O Si O O O Si O O O Si O Si Si Si O O Si Si O Si Si Si O O O Si Si O Si O O Si O O O O O Si O Si O O O O Si O Si O Si O O O O O O O O O O O O O O O Hf Hf O O O O O Hf Hf Hf Hf O O O O O O O Hf O Hf Hf O Hf O Hf Hf O O O O O Hf O O O O O O Hf O O O Hf O O Hf Hf O Hf O O Hf O Hf Hf O Hf O O O O O O Hf Hf C O O C O O O O O C C O Dy O O Dy O O C O C O O", "tags": "11011111001111111000010010000111011000100000100000101010101000101110011111122212122121211121221121222221222111211212211212111112221221221112221111111111111111111111111", "positions_angstrom": [[9.958, 1.855, 11.752], [2.152, 4.146, 12.431], [5.498, 1.942, 7.722], [5.535, 7.941, 11.797], [8.38, 1.474, 12.004], [3.614, 7.867, 9.912], [2.555, 6.785, 9.328], [1.498, 2.453, 14.243], [8.62, 5.064, 6.623], [3.021, 6.167, 7.929], [2.076, 0.021, 14.542], [7.456, 3.477, 10.637], [4.927, 8.634, 10.464], [7.133, 2.516, 11.925], [3.766, 6.144, 12.499], [7.415, 5.074, 13.429], [5.886, 5.541, 10.893], [2.45, 4.68, 5.72], [6.457, 4.384, 7.951], [3.416, 8.642, 6.184], [3.221, 0.674, 7.362], [8.1, 5.752, 9.286], [1.993, 8.897, 6.98], [6.089, 3.212, 6.9], [8.377, 5.635, 14.564], [8.752, 9.887, 7.245], [2.376, 6.126, 6.414], [6.188, 8.374, 7.734], [5.011, 3.895, 5.897], [3.831, 1.784, 9.853], [2.38, 5.63, 11.859], [4.298, 1.146, 11.274], [9.232, 0.253, 5.945], [7.425, 5.093, 10.598], [0.94, 3.776, 13.447], [0.744, 7.982, 7.506], [3.233, 3.182, 7.715], [9.786, 8.64, 7.417], [1.105, 7.496, 9.026], [7.53, 5.58, 7.738], [8.826, 3.444, 6.524], [0.48, 1.343, 7.563], [0.002, 1.269, 6.003], [3.533, 9.895, 5.153], [2.533, 5.484, 10.258], [3.462, 3.5, 6.116], [7.404, 2.807, 6.052], [4.726, 8.61, 7.117], [8.807, 0.345, 8.564], [3.287, 2.171, 5.209], [6.075, 5.966, 13.505], [3.953, 1.818, 8.264], [0.498, 0.836, 12.472], [2.821, 0.724, 5.756], [3.135, 1.279, 12.375], [9.991, 2.781, 5.596], [5.693, 1.811, 11.786], [9.069, 2.975, 8.066], [5.285, 6.394, 12.16], [6.768, 6.92, 7.316], [9.789, 1.638, 8.623], [0.836, 6.633, 6.576], [1.866, 1.065, 13.377], [7.237, 9.408, 7.071], [4.572, 10.112, 10.912], [10.247, 1.868, 10.15], [10.199, 3.3, 12.453], [3.229, 7.18, 5.502], [1.272, 0.677, 5.242], [8.214, 5.591, 12.005], [7.131, 3.501, 13.243], [6.087, 8.59, 9.327], [4.809, 8.418, 15.878], [0.929, 4.455, 20.093], [6.612, 4.85, 16.692], [10.073, 5.383, 24.798], [2.016, 5.389, 24.837], [7.584, 3.64, 23.029], [2.753, 9.284, 19.324], [0.868, 0.133, 24.418], [9.304, 0.012, 18.888], [10.11, 3.632, 22.84], [2.017, 8.882, 24.837], [7.299, 3.666, 19.674], [4.817, 5.395, 24.779], [10.185, 0.351, 20.84], [3.448, 8.887, 23.302], [2.418, 2.887, 19.713], [4.584, 6.972, 20.59], [6.272, 8.347, 20.663], [4.819, 1.894, 24.78], [6.265, 1.54, 21.107], [10.11, 7.134, 22.841], [4.858, 7.139, 22.82], [8.873, 8.924, 21.2], [6.078, 5.595, 20.74], [8.701, 5.39, 23.325], [0.923, 9.434, 20.091], [8.7, 1.89, 23.324], [0.868, 7.135, 24.419], [7.586, 7.142, 23.029], [6.109, 0.143, 24.412], [4.817, 8.892, 24.776], [10.376, 8.677, 18.377], [0.869, 3.634, 24.419], [2.33, 0.135, 23.019], [4.858, 3.638, 22.824], [3.752, 8.921, 21.178], [9.733, 8.377, 14.541], [8.87, 5.485, 21.207], [6.11, 3.641, 24.412], [2.515, 7.286, 19.579], [1.648, 9.367, 17.625], [7.257, 5.392, 24.842], [4.502, 3.765, 19.217], [2.332, 3.638, 23.022], [10.073, 8.891, 24.796], [8.317, 5.722, 16.646], [8.904, 1.898, 21.215], [2.019, 1.884, 24.837], [10.246, 7.075, 19.543], [6.11, 7.142, 24.409], [2.258, 1.995, 18.011], [9.802, 7.447, 16.596], [5.536, 3.287, 20.891], [7.996, 7.218, 20.394], [3.207, 5.532, 21.245], [3.449, 1.887, 23.305], [7.26, 1.894, 24.847], [7.582, 0.144, 23.03], [5.989, 5.082, 18.58], [7.257, 8.894, 24.843], [3.448, 5.39, 23.304], [5.498, 10.279, 20.705], [2.329, 7.137, 23.017], [8.7, 8.893, 23.323], [1.048, 1.678, 20.552], [7.861, 6.164, 18.588], [3.676, 2.162, 21.135], [4.857, 0.14, 22.823], [10.077, 1.884, 24.793], [10.108, 0.131, 22.838], [1.226, 6.285, 20.734], [9.184, 3.657, 20.348], [8.09, 9.948, 18.877], [0.486, 5.046, 14.262], [9.885, 8.646, 11.509], [5.886, 8.046, 15.994], [4.323, 10.426, 19.151], [8.169, 8.684, 18.584], [1.257, 6.728, 12.091], [9.778, 2.85, 18.564], [1.186, 9.692, 10.49], [3.91, 4.361, 15.734], [0.306, 9.159, 11.003], [6.999, 7.7, 16.088], [10.021, 6.636, 13.201], [3.564, 5.181, 16.481], [9.524, 4.187, 16.837], [1.38, 0.803, 16.434], [4.995, 6.766, 18.659], [4.244, 3.534, 14.998], [9.783, 3.003, 17.299], [7.071, 0.069, 19.115], [9.81, 8.509, 15.772], [9.912, 9.625, 16.379], [10.05, 2.063, 16.52]]}, "structure_after_r2SCAN": {"cell_angstrom": [10.5, 10.5, 30.0], "elements": "Si O O O O O Si O O O O O Si Si O Si O O O Si O O O Si O Si Si Si O O Si Si O Si Si Si O O O Si Si O Si O O Si O O O O O Si O Si O O O O Si O Si O Si O O O O O O O O O O O O O O O Hf Hf O O O O O Hf Hf Hf Hf O O O O O O O Hf O Hf Hf O Hf O Hf Hf O O O O O Hf O O O O O O Hf O O O Hf O O Hf Hf O Hf O O Hf O Hf Hf O Hf O O O O O O Hf Hf C O O C O O O O O C C O Dy O O Dy O O C O C O O", "tags": "11011111001111111000010010000111011000100000100000101010101000101110011111122212122121211121221121222221222111211212211212111112221221221112221111111111111111111111111", "positions_angstrom": [[9.94, 1.802, 11.751], [2.097, 4.13, 12.419], [5.498, 1.942, 7.722], [5.543, 7.868, 11.797], [8.359, 1.398, 11.947], [3.617, 7.796, 9.921], [2.526, 6.765, 9.327], [1.558, 2.387, 14.196], [8.62, 5.064, 6.623], [3.021, 6.167, 7.929], [1.971, -0.124, 14.537], [7.404, 3.402, 10.601], [4.93, 8.562, 10.466], [7.088, 2.408, 11.868], [3.708, 6.129, 12.449], [7.318, 4.912, 13.434], [5.838, 5.475, 10.871], [2.45, 4.68, 5.72], [6.457, 4.384, 7.951], [3.416, 8.642, 6.184], [3.221, 0.674, 7.362], [8.078, 5.715, 9.304], [1.993, 8.897, 6.98], [6.089, 3.212, 6.9], [8.274, 5.348, 14.623], [8.752, 9.887, 7.245], [2.376, 6.126, 6.414], [6.188, 8.374, 7.734], [5.011, 3.895, 5.897], [3.795, 1.732, 9.848], [2.294, 5.625, 11.87], [4.245, 1.054, 11.259], [9.232, 0.253, 5.945], [7.378, 5.02, 10.591], [0.934, 3.689, 13.462], [0.744, 7.982, 7.506], [3.233, 3.182, 7.715], [9.786, 8.64, 7.417], [1.096, 7.498, 9.018], [7.53, 5.58, 7.738], [8.826, 3.444, 6.524], [0.48, 1.343, 7.563], [0.002, 1.269, 6.003], [3.533, 9.895, 5.153], [2.398, 5.482, 10.263], [3.462, 3.5, 6.116], [7.404, 2.807, 6.052], [4.726, 8.61, 7.117], [8.807, 0.345, 8.564], [3.287, 2.171, 5.209], [5.999, 5.834, 13.493], [3.953, 1.818, 8.264], [0.454, 0.774, 12.486], [2.821, 0.724, 5.756], [3.096, 1.14, 12.374], [9.991, 2.781, 5.596], [5.659, 1.698, 11.728], [9.069, 2.975, 8.066], [5.242, 6.323, 12.146], [6.768, 6.92, 7.316], [9.789, 1.638, 8.623], [0.836, 6.633, 6.576], [1.827, 0.97, 13.398], [7.237, 9.408, 7.071], [4.529, 10.032, 10.879], [10.254, 1.856, 10.151], [10.167, 3.234, 12.482], [3.229, 7.18, 5.502], [1.272, 0.677, 5.242], [8.14, 5.463, 12.034], [7.026, 3.352, 13.206], [6.09, 8.551, 9.33], [4.514, 7.799, 16.289], [0.888, 3.843, 20.127], [6.654, 4.206, 16.751], [10.041, 4.718, 24.877], [1.984, 4.724, 24.916], [7.552, 2.975, 23.108], [2.767, 8.627, 19.359], [0.836, -0.532, 24.496], [9.29, -0.585, 19.021], [10.079, 2.967, 22.919], [1.986, 8.217, 24.916], [7.28, 3.006, 19.747], [4.786, 4.73, 24.858], [10.187, -0.25, 20.939], [3.417, 8.222, 23.381], [2.404, 2.281, 19.801], [4.557, 6.293, 20.652], [6.245, 7.655, 20.723], [4.788, 1.229, 24.859], [6.229, 0.876, 21.216], [10.078, 6.469, 22.92], [4.827, 6.474, 22.899], [8.861, 8.275, 21.282], [5.998, 4.879, 20.813], [8.669, 4.725, 23.404], [0.951, 8.872, 20.14], [8.669, 1.225, 23.403], [0.837, 6.47, 24.498], [7.554, 6.477, 23.108], [6.077, -0.522, 24.491], [4.786, 8.227, 24.855], [10.366, 8.088, 18.492], [0.838, 2.969, 24.498], [2.298, -0.53, 23.098], [4.826, 2.973, 22.903], [3.731, 8.265, 21.24], [9.543, 8.105, 14.655], [8.84, 4.82, 21.271], [6.079, 2.976, 24.491], [2.478, 6.643, 19.668], [1.636, 8.694, 17.665], [7.226, 4.727, 24.921], [4.483, 3.082, 19.276], [2.301, 2.973, 23.101], [10.042, 8.226, 24.875], [8.272, 5.209, 16.714], [8.868, 1.252, 21.292], [1.988, 1.219, 24.916], [10.218, 6.476, 19.63], [6.079, 6.477, 24.488], [2.236, 1.313, 18.139], [9.695, 7.008, 16.627], [5.506, 2.617, 20.973], [8.003, 6.582, 20.476], [3.152, 4.856, 21.313], [3.418, 1.222, 23.384], [7.229, 1.229, 24.926], [7.551, -0.521, 23.109], [5.986, 4.391, 18.644], [7.226, 8.228, 24.922], [3.417, 4.724, 23.383], [5.481, 9.608, 20.799], [2.298, 6.472, 23.096], [8.669, 8.228, 23.402], [0.98, 1.136, 20.646], [7.806, 5.566, 18.662], [3.634, 1.509, 21.214], [4.825, -0.525, 22.902], [10.046, 1.219, 24.872], [10.077, -0.534, 22.917], [1.195, 5.641, 20.818], [9.173, 2.999, 20.399], [8.079, 9.34, 18.995], [0.459, 4.916, 14.333], [9.543, 8.385, 11.604], [5.604, 7.433, 16.334], [4.339, 9.762, 19.222], [8.167, 8.085, 18.677], [1.161, 6.693, 12.182], [9.713, 2.296, 18.554], [0.851, 9.473, 10.64], [4.107, 3.192, 15.704], [-0.028, 8.915, 11.125], [6.729, 7.112, 16.329], [9.915, 6.434, 13.286], [3.663, 4.027, 16.381], [9.616, 3.789, 16.926], [1.318, 0.185, 16.558], [4.934, 6.048, 18.718], [4.548, 2.353, 15.036], [9.845, 2.566, 17.314], [7.058, -0.552, 19.248], [9.688, 8.119, 15.891], [9.866, 9.191, 16.564], [10.201, 1.704, 16.484]]}, "notes_on_the_results": {"known_limit": "Where our DFT code holds a lanthanide's 4f shell in the core, it uses pslibrary's PAW files with an added f projector. That projector was set by agreement with VASP, so a repeat in VASP isn't wholly independent. "}, "run_times": ["melt and quench of 2 cells with the learned potential PET-MAD, 64 runs (167 atoms): 2,157 to 5,094 s each on 4 vCPUs (AMD EPYC, Intel Xeon).", "r²SCAN relaxation in our DFT code, 122 runs (167 atoms): 182 to 1,385 s each on 16 vCPUs (AMD EPYC, Intel Xeon).", "HSE06 single point in our DFT code, 4 runs (167 atoms): 470 to 719 s each on 16 vCPUs (AMD EPYC).", "r²SCAN relaxation in our DFT code (167 atoms): 643 s on 16 vCPUs (AMD EPYC)."]}